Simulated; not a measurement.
{"formula": "MgBi", "space_group": "P2_12_12_1", "property": "spin–orbit splittings at the band edges", "method": {"name": "r²SCAN with spin–orbit coupling", "program": "dft", "known_error": "In our tests on 11 semiconductors with no atom heavier than tellurium, r²SCAN's split-off energies were typically 5% under the measured ones (in Carrier and Wei, arXiv:cond-mat/0403409), while its gaps are usually too narrow, and its spin splittings have had only one test against measurement (Sakano et al., arXiv:1205.3005)."}, "notes": ["The bands, and so the gap, were made self-consistent with spin–orbit coupling, with no atom moved.", "The remaining notes are on the crystal's structure and ground state.", "Without spin–orbit coupling, the gap in r²SCAN+rVV10 of a compound of Pb, Bi or Po can be far wider than the real one, as it is in PbTe and Bi₂Te₃.", "With spin–orbit coupling a gap in r²SCAN+rVV10 is usually too narrow, so it needn't be nearer the real one than the gap without."], "caution": "The crystal's structure or ground state is in some doubt; see the notes after the results.", "values": {"r²SCAN_gap_without_the_coupling_eV": 0.27, "r²SCAN_gap_with_the_coupling_eV": 0.0}, "structure": {"cell": {"a": 5.027, "b": 8.038, "c": 11.766}, "sites": [["Mg", "4a", 0.0637, 0.1554, 0.0632], ["Mg", "4a", 0.1483, 0.2812, 0.3336], ["Bi", "4a", 0.08, 0.5146, 0.0105], ["Bi", "4a", 0.1726, 0.0391, 0.7413]], "relaxed_in": "r²SCAN+rVV10", "starting_structure": "a calculated one from the Alexandria database"}, "ground_state": {"method": "r²SCAN+rVV10", "program": "dft", "energy_above_hull_meV_per_atom": 71, "magnetic_order": "none"}, "notes_on_the_results": {"notes": ["With the coupling any gap is under 0.05 eV in this functional, so there are no band edges to tell of.", "The remaining notes are on the crystal's structure and ground state.", "Learned potentials relaxed some other structures of this formula and put them higher, and DFT didn't calculate them, so one may still be lower."]}, "run_times": {"this_property": ["r²SCAN single point, 2 runs (16 atoms): 25 s (24 k-points) and 47 s (96 k-points) on 4 vCPUs (Intel Xeon).", "r²SCAN single point with band energies, 3 runs (16 atoms, 48 k-points): from 24 s (bands at 38 k-points) to 31 s (bands at 85 k-points) on 16 vCPUs (Intel Xeon), summing to 79 s.", "r²SCAN single point with band energies (16 atoms, 48 k-points, bands at 14 k-points): 61 s on 4 vCPUs (Intel Xeon).", "r²SCAN+SOC single point with band energies (16 atoms, 36 k-points, with a search for the band edges over many further k-points): 2.7 min on 16 vCPUs (Intel Xeon).", "Together these used 73 vCPU-minutes."]}}